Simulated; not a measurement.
{"step": "Ru(C2H5)Cp(CO)2* → Ru(CH3CH)Cp(CO)2* + H*", "abbreviations": {"Cp": "cyclopentadienyl, C5H5"}, "face": "Ru(10-15)", "about": "Part of a network of reactions for the thermal atomic layer deposition of Ru on itself. The slab was cut from the crystal at rev-vdW-DF2's lattice (a = 2.711, c = 4.276 Å), and is 7.2 Å thick, with its lowest 50% of atoms held. It has narrow (0001) terraces, between steps of both close-packed sorts. In rev-vdW-DF2's tests of this slab with Cl, CO and an adatom, a finer k-mesh than the energies' moved an energy of adsorption by up to 0.01 eV (0.6%), a wider cell (where the site was the same) by 0.01 eV (0.6%), and more held layers by 0.13 eV (7.0%), where the percentages are of those energies' mean size.", "method": "Plane-wave PAW DFT in our DFT code. rev-vdW-DF2 made the structures and vibrations, from starts that learned potentials proposed, and r²SCAN+rVV10, optB88-vdW and RPBE are single points on those structures. optB88-vdW is close kin to rev-vdW-DF2, so their agreement shows little, and RPBE has no dispersion, so it binds large fragments too weakly. A star marks what is adsorbed. Each fragment is alone in its cell on a clean face, where a film that grows is crowded and rough. Energies are electronic, with no zero-point energy unless they say so. The slab is Ru100, with its lowest 50 atoms held, in a cell of 1.69 nm² by 25 Å, with a dipole correction. Its k-mesh is 2×2 shifted for structures and 2×2 shifted for energies, which are extrapolated from a Gaussian smearing of 0.2 eV. Each energy had a search for lower electronic states. rev-vdW-DF2's also tested for a magnet, and the other methods have spin only where it found one. Wavenumbers are with the slab held still, so by the reduced mass the stretch of a bond to one of its atoms is too low, by up to about half where that atom is much the lighter. Reactants and products are each at their lowest found, and apart, from runs that aren't among those timed here. For a metal complex that any cycle doses, a whole silane, H2, O2, O3 and N2O, that is only among the forms in which it lands from the gas. Free molecules and solids were relaxed in rev-vdW-DF2 too, in cells and meshes of their own, and each method has one cutoff for them and the slab. Atoms count as bonded within 1.22 times the sum of their covalent radii plus 0.1 Å, and hollows of different stacking aren't told apart.", "search": "The learned potential PET-MAD began 18 scans and 40 guesses with the bonds half made, and refined the lowest, which it also tried at 24 other places. Another learned potential climbed from 32 copies of the lowest tops. DFT tried 3 of the lowest paths, and a lower one may exist. Moves between sites and conformers are taken to be faster than the step. One calculator jumped between all these structures, which is the likely cause of any warning on its trajectory's energy.", "known_errors": ["Against 15 barriers of small molecules on Ru, Rh, Ir and NiAl, derived from measurements (three are those of functionals that match molecular beams, one of them RPBE), the mean absolute error was 0.41 eV (46% of the mean size) in rev-vdW-DF2, 0.50 (55%) in r²SCAN+rVV10, 0.35 (39%) in optB88-vdW and 0.16 (18%) in RPBE. On average rev-vdW-DF2 put the 7 from the gas 0.56 eV (77%) too low, the 5 splittings on the surface 0.29 eV (31%) too low and the 3 recombinations 0.28 eV (22%) too high. In rev-vdW-DF2, 29 differences between them of over 0.2 eV (0.87 on average) were 58% off, and 86% had the right sign. So rev-vdW-DF2 missed our pass mark (0.2 eV and 25%, with differences under 50% off and 85% right in sign). RPBE met it. Trends between faces are barely tested. No measured case had a halogen, a precursor or a large ligand, or was on Mo or a silicide.", "In all 26 whole reactions that were checked against tabulated enthalpies (of metal halides, carbonyls and RuO₄), all four methods put the way from the gaseous precursor to the film too far uphill, by a mean 1.6 to 1.9 eV a molecule (47% to 57% of the mean size). Their spread doesn't show this error, and how it's shared among the steps is unknown.", "A random 162 steps were searched again on PET-MAD alone, about three times as hard and from another seed. In rev-vdW-DF2 its top was over 0.1 eV lower (about 14% of a typical barrier) in 24, and that much higher in 11. Only 10 of the lower ones were converged saddles that lead to the products, and those were at most 0.5 eV lower.", "As a test of the program alone, VASP made r²SCAN+rVV10 single points on the same structures for 1099 steps of smaller fragments without spin. Its barriers differed from our DFT code's by a mean 0.004 eV (0.6% of their mean size), and by at most 0.03."], "outcome": "The top is a saddle that was converged on DFT's forces, with a negative curvature along its mode. DFT relaxations from its two sides gave the structures before and after it. Those could stop at 0.05 eV/Å, so either may be a shelf and no true minimum.", "top_above_the_free_molecule_eV": {"rev-vdW-DF2": -2.8, "r²SCAN+rVV10": -3.3, "optB88-vdW": -2.61, "RPBE": -0.45, "range": "2.85 eV, 124% of their mean size (0.69 eV without RPBE)", "signs": "agree"}, "rates": {"about": "By transition-state theory, at kT/h over the highest in free energy of the top and the two sides, with no tunnelling, diffusion or count of equivalent paths. Where two fragments meet, a constant is per site, and is to be multiplied by both coverages. The adsorbate's atoms vibrate harmonically on a rigid slab, with imaginary modes and those under 50 cm⁻¹ raised to that, which understates the entropy of what is loosely bound.", "°C": [200, 300, 400], "backward": {"rev-vdW-DF2_zero_point_change_to_the_top_eV": 0.13, "rev-vdW-DF2_prefactor_over_the_top_at_300_°C_per_s": "1.3e+12", "log10_rate_constant_per_s": {"rev-vdW-DF2": [-3.5, -0.8, 1.1], "r²SCAN+rVV10": [-3.9, -1.2, 0.8], "optB88-vdW": [-1.9, 0.5, 2.2], "RPBE": [3.7, 5.2, 6.2], "range": [7.6, 6.4, 5.4], "range_without_RPBE": [2.0, 1.7, 1.4]}}, "from_the_gas": {"about": "Of an ideal gas that is trapped at every collision, and then either leaves or takes this step, on 15 sites a nm².", "collisions_per_site_and_s_at_10_Pa": [5100.0, 4600.0, 4300.0], "log10_chance_per_collision": {"rev-vdW-DF2": [0.0, 0.0, 0.0], "r²SCAN+rVV10": [0.0, 0.0, 0.0], "optB88-vdW": [0.0, 0.0, 0.0], "RPBE": [-0.6, -1.5, -2.2], "range": [0.6, 1.5, 2.2], "range_without_RPBE": [0.0, 0.0, 0.0]}}}, "in_rev-vdW-DF2": {"apart": {"Ru(C2H5)Cp(CO)2*": "Ru to 4 Ru; C to 1 Ru (×4); O to 1 Ru (×2); C to 3 Ru", "Ru(CH3CH)Cp(CO)2*": "Ru to 5 Ru; C to 1 Ru (×3); C to 2 Ru; H to 1 Ru; C to 3 Ru; O to 1 Ru", "H*": "H to 2 Ru"}, "along_the_path": {"before": {"eV_against_the_top_on_the_structures_mesh": -0.04, "parting_C2–H4_Å": 1.23, "bonded": "Ru to 2 Ru; C to 1 Ru (×2); H to 1 Ru; C to 3 Ru; O to 1 Ru (×2)"}, "top": {"eV_against_the_top_on_the_structures_mesh": 0.0, "parting_C2–H4_Å": 1.44, "bonded": "Ru to 2 Ru; C to 1 Ru (×2); H to 1 Ru; C to 3 Ru; O to 1 Ru (×2)"}, "after": {"eV_against_the_top_on_the_structures_mesh": -0.21, "parting_C2–H4_Å": 2.1, "bonded": "Ru to 2 Ru; C to 1 Ru (×2); H to 3 Ru; C to 3 Ru; O to 1 Ru (×2)"}}, "at_the_top": {"bonds_to_the_slab_Å": {"Ru1–Ru(s)": [2.69, 2.69], "C2–Ru(s)": [2.19], "H4–Ru(s)": [1.75], "C19–Ru(s)": [2.21, 2.23, 2.24], "O20–Ru(s)": [2.23], "C21–Ru(s)": [1.95], "O22–Ru(s)": [2.25]}, "own_bonds_Å": {"Ru1–C2": 2.12, "C2–C5": 1.52, "Ru1–C9": 2.26, "Ru1–C11": 2.25, "C9–C11": 1.44, "Ru1–C13": 2.27, "C11–C13": 1.42, "Ru1–C15": 2.28, "C13–C15": 1.43, "Ru1–C17": 2.28, "C9–C17": 1.43, "C15–C17": 1.43, "Ru1–C19": 1.99, "C19–O20": 1.25, "Ru1–C21": 2.06, "C21–O22": 1.23}, "bader_charge_e": -0.93, "bader_charges_e": {"Ru1": 0.73, "C2": -0.31, "C5": 0.01, "C9": -0.11, "C11": -0.1, "C13": -0.09, "C15": -0.1, "C17": -0.08, "C19": 0.37, "O20": -1.07, "C21": 0.58, "O22": -1.14}, "work_function_eV": {"clean": 4.87, "with_it": 4.13}, "d_band_centre_of_the_bonded_atoms_when_clean_eV": -1.45, "largest_move_of_a_slab_atom_Å": 0.19, "wavenumbers_cm-1": "612i 47 54 63 80 110 123 142 144 168 181 218 272 277 285 293 329 332 369 402 414 429 434 509 534 567 576 584 601 792 812 816 818 823 894 902 936 981 989 1001 1006 1039 1048 1049 1106 1235 1246 1336 1341 1345 1407 1413 1418 1423 1435 1508 1532 2821 2876 2943 2980 3140 3143 3153 3156 3164", "structure_Å": "Ru1 0.00 0.00 2.39; C2 -0.22 -1.99 1.71; H3 -1.31 -2.15 1.53; H4 -0.01 -2.47 0.37; C5 0.33 -3.15 2.53; H6 0.23 -4.10 1.96; H7 -0.23 -3.29 3.46; H8 1.39 -3.02 2.78; C9 0.66 -0.54 4.48; H10 1.34 -1.36 4.70; C11 -0.78 -0.63 4.41; H12 -1.38 -1.52 4.55; C13 -1.28 0.68 4.14; H14 -2.33 0.94 4.00; C15 -0.17 1.57 4.03; H16 -0.22 2.63 3.80; C17 1.02 0.81 4.26; H18 2.04 1.20 4.20; C19 1.46 0.76 1.29; O20 2.54 1.37 1.47; C21 -1.61 0.39 1.17; O22 -2.76 -0.04 1.21; Ru(s) -0.31 1.36 0.09; Ru(s) 1.05 -1.10 0.18; Ru(s) 2.32 1.18 -0.74; Ru(s) -3.55 -0.43 -0.86"}}, "notes": ["Whatever has over nine atoms other than H is in a wider cell than the rest. Each energy is taken against its own cell's clean slab."], "run_times": ["a search for a fragment's poses with the learned potential PET-MAD (122 atoms): 2,779 s on 16 vCPUs (AMD EPYC).", "a search for a step's saddles with the learned potential PET-MAD (122 atoms): 2,431 s on 16 vCPUs (AMD EPYC).", "rev-vdW-DF2 search for a saddle and its ends in our DFT code, with the learned potential PET-MAD choosing the steps, 2 runs (122 atoms): 809 to 1,021 s each on 16 vCPUs (AMD EPYC).", "rev-vdW-DF2 relaxation of a slab in our DFT code (100 atoms): 60 s on 16 vCPUs (AMD EPYC).", "rev-vdW-DF2 single point on a slab in our DFT code, with a search for lower electronic states, 3 runs (100 to 122 atoms): 44 to 1,324 s each on 16 vCPUs (AMD EPYC, Intel Xeon).", "r²SCAN+rVV10 single point on a slab in our DFT code, with a search for lower electronic states, 2 runs (100 to 122 atoms): 226 to 382 s each on 16 vCPUs (AMD EPYC, Intel Xeon).", "optB88-vdW single point on a slab in our DFT code, with a search for lower electronic states, 2 runs (100 to 122 atoms): 54 to 208 s each on 16 vCPUs (AMD EPYC, Intel Xeon).", "RPBE single point on a slab in our DFT code, with a search for lower electronic states, 2 runs (100 to 122 atoms): 59 to 106 s each on 16 vCPUs (Intel Xeon).", "searches for saddles and their ends with a learned potential, and not DFT (122 atoms): 34 s on one shared H100.", "rev-vdW-DF2 force constants of an adsorbate by finite differences in our DFT code, 4 runs (122 atoms): 1,059 to 1,674 s each on 16 vCPUs (AMD EPYC)."]}